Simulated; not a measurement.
{"formula": "KPbSbBr6", "space_group": "P-31c", "property": "effective masses", "method": {"name": "r²SCAN+rVV10 without spin–orbit coupling or phonons, as the bare bands' conductivity masses, averaged over each edge's carriers at 300 K", "program": "The DFT code and BoltzTraP2 26.3.1"}, "notes": ["A carrier's mass is the harmonic mean over directions.", "The distance to the next band is the least at one k-point, among the states within 0.1 eV of the edge.", "A density-of-states mass gives the effective density of states at 300 K, and can lie under the conductivity mass where a band isn't parabolic.", "Spin–orbit coupling on its heavy atoms can change the masses markedly.", "The remaining notes are on the crystal's structure and ground state.", "Without spin–orbit coupling, the gap in r²SCAN+rVV10 of a halide of Tl or Pb is typically about 10% too narrow.", "With spin–orbit coupling a gap in r²SCAN+rVV10 is usually too narrow, so it needn't be nearer the real one than the gap without."], "caution": "Some of these results are doubtful; see the notes after them.", "values": {"electron_mass_mₑ": 0.74, "electron_masses_by_direction_mₑ": {"in the ab plane": 0.58, "along c": 1.7}, "electron_density_of_states_mass_mₑ": 0.74, "effective_density_of_conduction_states_at_300_K_per_cm3": 1.6e+19, "conduction_bottom_at": "Γ", "distance_to_the_next_conduction_band_eV": 0.07, "hole_mass_mₑ": 21, "hole_masses_by_direction_mₑ": {"in the ab plane": 29, "along c": 13}, "hole_density_of_states_mass_mₑ": 10, "effective_density_of_valence_states_at_300_K_per_cm3": 8.1e+20, "valence_top_at": "Γ", "distance_to_the_next_valence_band_eV": 0.0}, "structure": {"cell": {"a": 7.509, "c": 13.553}, "sites": [["K", "2b", 0, 0, 0], ["Pb", "2c", "1/3", "2/3", 0.25], ["Sb", "2d", "2/3", "1/3", 0.25], ["Br", "12i", 0.0213, 0.3754, 0.6268]], "relaxed_in": "r²SCAN+rVV10", "starting_structure": "a calculated one from the Alexandria database"}, "ground_state": {"method": "r²SCAN+rVV10", "program": "dft", "energy_above_hull_meV_per_atom": 43, "magnetic_order": "none"}, "notes_on_the_results": {"on_the_method": {"known_error": "We have no test on bands as narrow as its holes', whose masses depend strongly on the functional, and whose real carriers often hop as small polarons."}}, "run_times": {"this_property": ["r²SCAN+rVV10 single point with band energies, 6 runs (18 atoms, 18 k-points): from 8 s (bands at 12 k-points) to 73 s (bands at 320 k-points) on 16 vCPUs (Intel Xeon), summing to 3.1 min.", "BoltzTraP2, band interpolation and Boltzmann transport (18 atoms, 6 bands, 133 irreducible k-points): 5 s on 4 vCPUs (Intel Xeon).", "Together these used 50 vCPU-minutes."]}}